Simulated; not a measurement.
{"formula": "GdAgS2", "space_group": "P4_12_12", "property": "Mössbauer parameters", "of": {"nucleus": "155Gd"}, "method": {"name": "r²SCAN", "program": "dft", "known_error": "In our tests its isomer shifts missed 17 measured ones by 0.02 mm/s on average, of a range of 0.7."}, "notes": ["The parameters are for atoms at rest. Velocities are for the γ ray of 86.5 keV. The coupling is eQVzz, for the ground level's tabulated quadrupole moment Q of +1270 mb (Stone, IAEA, INDC(NDS)-0833, 2021).", "The isomer shift is against a source in SmPd₃, from the density at the nucleus by a straight line that is fitted to the measured shifts of 17 sites. Thirteen of those sites are in closely related silicides, and none is in an oxide. In our tests on three metals, Vzz was 0.4 to 1.6 times the measured one.", "Spin–orbit coupling is left out, which can move the gradients at and beside Gd. In our tests it moved some heavy elements' by next to nothing, and Bi's in Bi₂Se₃ by over half.", "The gradients are those of the magnetic state, whose order, uneven filling of the orbitals or slight distortion can give a site a gradient or an asymmetry that the structure's symmetry forbids.", "The remaining notes are on the crystal's structure and ground state.", "The gap in r²SCAN is typically 20 to 30% too narrow, by our tests.", "r²SCAN can choose the wrong magnetic order, or give one to a crystal that really has none."], "caution": "The crystal's structure or ground state is in some doubt; see the notes after the results.", "structure": {"cell": {"a": 7.705, "c": 12.563}, "sites": [["Ag", "8b", 0.0188, 0.2614, 0.1891], ["Gd", "8b", 0.0012, 0.2502, 0.6275], ["S", "8b", 0.0227, 0.2275, 0.8489], ["S", "8b", 0.0287, 0.2782, 0.4065]], "relaxed_in": "r²SCAN", "starting_structure": "a calculated one from the Open Quantum Materials Database"}, "values": {"sites": {"Gd": {"isomer_shift_mm_per_s": 0.53, "quadrupole_coupling_mm_per_s": -1.06, "Vzz_1e21_V_per_m2": -2.4, "asymmetry": 0.5}}}, "ground_state": {"method": "r²SCAN", "program": "dft", "energy_above_hull_meV_per_atom": 0, "magnetic_order": "antiferromagnetic"}, "notes_on_the_results": {"notes": ["No hyperfine field is given, since in our tests at Eu and Gd its contact part was 3 to 8 times the whole measured field.", "The remaining notes are on the crystal's structure and ground state.", "The crystal's relaxation began in space group P2_12_12_1 with 32 atoms in the primitive cell, and ended within 0.03 Å of the higher symmetry of space group P4_12_12.", "Only estimates put some other structures of this formula higher, so one may still be lower. They rest on stored DFT results in the DFT code's r²SCAN+rVV10, shifted by a fit to the scale of the DFT code's r²SCAN. Only the shift depends on structures that a learned potential relaxed."]}, "run_times": {"this_property": ["r²SCAN single point with electric field gradients (32 atoms, 75 k-points, spin-polarised): 5.8 min on 16 vCPUs (AMD EPYC)."]}}